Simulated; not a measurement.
{"formula": "Sc2Fe3Sn", "space_group": "P6_3/mmc", "property": "plasma frequency and Fermi velocity", "method": {"name": "r²SCAN", "program": "The DFT code and BoltzTraP2 26.3.1", "known_error": "In our tests on 28 metals, its plasma frequencies missed the measured ones by 13% in the median and were mostly too high, most of all in the magnets Fe and FeSn, at 1.7 and 2.6 times the measured."}, "notes": ["BoltzTraP2 interpolated the bands from 222 irreducible k-points. The sums over the Fermi surface are at 300 K, without spin–orbit coupling. The plasma frequency is Drude's, unscreened. All electrons are taken to have one mean free path λ, which isn't calculated. Correlations that make electrons heavier are left out.", "These are the figures of the magnetic order that is given, and can change much with that order.", "The remaining notes are on the crystal's structure and ground state.", "r²SCAN puts the magnetic metals Cr, Fe and Co too low in energy beside many of their compounds, so one that has been made can seem unstable, most of all where that element is among its competing phases.", "r²SCAN can give a metal moments that are too large, or that the real one lacks, and can choose the wrong order."], "structure": {"cell": {"a": 5.181, "c": 8.512}, "sites": [["Sc", "4f", "1/3", "2/3", 0.0654], ["Fe", "6h", 0.8212, 0.6424, 0.25], ["Sn", "2a", 0, 0, 0]], "relaxed_in": "r²SCAN", "starting_structure": "a calculated one from the Alexandria database"}, "values": {"plasma_frequency_eV": 1.32, "rms_fermi_velocity_1e5_m_per_s": 1.75, "resistivity_times_mean_free_path_1e-16_ohm_m2": 51.0, "lowest_plasma_frequency_eV": 1.29, "highest_plasma_frequency_eV": 1.38, "resistivity_times_mean_free_path_along_best_axis_1e-16_ohm_m2": 45.1, "resistivity_times_mean_free_path_along_worst_axis_1e-16_ohm_m2": 54.6}, "ground_state": {"method": "r²SCAN", "program": "dft", "energy_above_hull_meV_per_atom": 93, "magnetic_order": "antiferromagnetic"}, "notes_on_the_results": {"notes": ["The plasma frequency is 1.29 eV in the ab plane and 1.38 along c, with a root mean square of 1.32. On their own k-mesh, these sums have 0.36 states per eV and atom at the Fermi level.", "The resistivity times λ is 54.6 × 10⁻¹⁶ Ω m² in the ab plane and 45.1 along c, with a harmonic mean of 51.0."]}, "run_times": {"this_property": ["r²SCAN single point with band energies, 5 runs (12 atoms, 600 k-points, spin-polarised): from 29 s (bands at 48 k-points) to 1.8 min (bands at 320 k-points) on 16 vCPUs (AMD EPYC), summing to 4.8 min.", "BoltzTraP2, band interpolation and Boltzmann transport, 3 runs (12 atoms, 14 bands): from 6 s (48 irreducible k-points) to 7 s (222 irreducible k-points) on 4 vCPUs (AMD EPYC), summing to 19 s.", "Together these used 77 vCPU-minutes."]}}